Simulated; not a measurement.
{"material": "amorphous Hf₂Si₂O₅N₂", "defect": "Al in place of Hf", "method": "These results are calculated by density functional theory, in the hybrid HSE06 unless a key names another functional. The film is modelled by 6 periodic cells, with no surface, which were chosen from 12 for a low energy, a wide gap and few dangling bonds. First the learned potential PET-MAD-S 1.6 quenched them from the melt at about 70 K/ps, with springs to keep hot anions from pairing. r²SCAN then aged each by keeping whichever of over 100 local disturbances lowered it, and r²SCAN+rVV10 relaxed it to zero stress. Plain r²SCAN then relaxed its atoms once more. Each site is a random Hf atom of a cell. The film only relaxes about the defect, and isn't melted or annealed with it, so an impurity that was there during growth may be bonded otherwise. Our plane-wave PAW DFT code relaxed each charge at fixed volume and spin, first in r²SCAN (500 eV) from distorted starts and from the neighbouring charges' structures, and then in HSE06 (450 eV) from the best of those, at Γ. Spin–orbit coupling and zero-point motion are left out. Charged cells have Kumagai and Oba's correction, and vertical levels that of Gake et al., both in our own code, with the film's dielectric constants from perturbation theory in r²SCAN, at Γ in one to three of its cells.", "known_error": "In our tests, mostly on vacancies, H and main-group guests in oxides and nitrides, a site's thermodynamic level in HSE06 moved by 0.05 eV in VASP at the same structures (root mean square), by 0.2 in a cell four times as large, and by 0.2 with 60% more starts, which moved a mean of six sites by 0.1. Most hardly moved, and a few by 1 eV or more. Those starts moved HSE06's vertical levels by 0.4 eV, and formation energies in both HSE06 and r²SCAN by 0.2, apart from two sites in Si₃N₄. Where we compared them, HSE06's gaps of such cells lay from about 1.5 eV under measured ones (SiO₂ and AlN) to about 1 over (Nb₂O₅), so whether a level near an edge is in a real film's gap isn't settled.", "check_against_measurements": "We found no measured level of an identified defect in an amorphous nitride. In HSE06, eleven vertical levels in amorphous oxides were 0.9 eV from measured absorption, photoemission and detrapping energies (root mean square), which misses our bar of 0.6, though an absorption also has the attraction that these leave out. The error in a change was 1.2 eV, against 2.1 for predicting none. HSE06's thermodynamic levels in two silicate glasses failed against redox potentials in melts: under 80% of pairs were in order, and changes were worse than predicting none. A melt compensates each charge and these cells don't, and the errors follow the defect's charge, by about 1 eV for each unit.", "definitions": "A level is the Fermi level at which two relaxed charges are equal in energy, whatever barrier lies between them. A vertical level keeps the atoms of its first charge, and has no attraction between electron and hole. Each method's edges are its own highest filled and lowest empty levels of the same cell with nothing added. They can be tail states, and they and the film's own traps can lie on the miscoordinated atoms that a fast quench leaves. U is the level at which a charge gains an electron less that at which it loses one. It is given only at sites where every carrier is on or beside the defect, and the spin on the Al changes in both steps with no bond between anions made or broken, so its mean needn't be the difference of the mean levels. A carrier counts as spread if under about half of it lies in a sphere of 15 atoms' volume. So small a cell can't hold a shallow, hydrogen-like state. A state with no unpaired electron is spin-restricted. Each method has its own state of each charge, which is the lowest that it found, except that one with a spread carrier has to be 0.7 eV lower to count, and one with a carrier trapped elsewhere 0.5 eV. Charges that weren't tried can be lower, as the film itself can trap further carriers. A bond is any contact within 0.45 Å of the covalent radii's sum that no third atom bridges at over 80°. Formation energies have the Fermi level at the method's own valence edge, and exchange atoms with fcc Al and hcp Hf. They leave out what the glass itself gained, where undoing the defect shows a gain. If the Al held all the change, its formal valence would be the charge plus 4. An atom's spin or share is that in its Voronoi cell.", "charges_tried": ["0", "−1"], "site": "3 of 6", "place_angstrom": [3.77, 10.14, 5.66], "bonds_of_the_Hf_that_was_there_in_r2scan": "O at 2.04, O at 2.05, N at 2.07, O at 2.19, N at 2.26, O at 2.34, O at 2.34 Å", "the_host_cells_atoms_by_number_of_bonds_in_r2scan": {"Hf": {"5": 3, "6": 10, "7": 6, "8": 1}, "N": {"3": 8, "4": 12}, "O": {"2": 19, "3": 29, "4": 2}, "Si": {"4": 20}}, "structure_before_relaxing_made_from_the_r2scan_host": {"lattice_angstrom": [[11.173, -0.176, -0.069], [-0.179, 10.905, -0.076], [-0.07, -0.076, 11.481]], "positions_angstrom": {"Hf1": [9.82, 8.28, 0.69], "Hf2": [6.39, 10.63, 3.7], "Hf3": [3.21, 0.43, 2.74], "Hf4": [1.34, 8.07, 3.59], "Hf5": [1.79, 8.19, 10.33], "Hf6": [5.56, 7.29, 6.98], "Hf7": [5.02, 3.92, 2.46], "Hf8": [0.6, 6.17, 7.95], "Hf9": [10.5, 5.46, 2.31], "Hf10": [8.42, 5.91, 7.16], "Hf11": [1.84, 3.45, 2.27], "Hf12": [9.34, 8.34, 8.86], "Hf13": [0.58, 10.73, 4.97], "Hf14": [7.4, 6.37, 3.82], "Hf15": [4.96, 10.08, 8.61], "Hf16": [9.96, 3.58, 8.81], "Hf17": [3.8, 6.68, 1.12], "Hf18": [6.39, 7.44, 10.22], "Hf19": [0.14, 4.32, 5.33], "N20": [3.0, 10.17, 9.88], "N21": [1.26, 10.11, 2.89], "N22": [10.41, 0.23, 6.31], "N23": [4.33, 10.01, 3.67], "N24": [6.77, 5.69, 5.77], "N25": [5.77, 7.52, 0.62], "N26": [3.21, 7.57, 2.92], "N27": [-0.15, 3.75, 3.24], "N28": [8.05, 8.77, 10.76], "N29": [10.16, 4.67, 6.95], "N30": [0.41, 4.94, 9.56], "N31": [5.6, 9.84, 10.6], "N32": [5.9, 3.23, 7.0], "N33": [0.13, 6.4, 4.53], "N34": [2.65, 0.86, 4.87], "N35": [6.21, 8.26, 3.45], "N36": [6.58, 3.26, 1.05], "N37": [10.32, 7.41, 7.2], "N38": [2.17, 6.42, 11.23], "N39": [5.38, 3.5, 9.83], "O40": [4.33, 7.89, 5.35], "O41": [5.39, 3.59, 4.41], "O42": [4.85, 5.0, 0.46], "O43": [5.8, 5.7, 2.91], "O44": [6.05, 0.85, 8.27], "O45": [3.55, 0.02, 7.58], "O46": [10.53, 1.79, 8.65], "O47": [4.35, 5.33, 6.32], "O48": [3.27, 4.53, 8.61], "O49": [7.12, 5.39, 10.91], "O50": [9.33, 2.32, 4.76], "O51": [8.28, 7.71, 2.04], "O52": [7.72, 0.86, 0.13], "O53": [3.26, 2.95, 6.56], "O54": [5.73, 0.74, 5.55], "O55": [3.17, 4.92, 2.18], "O56": [9.19, 3.77, 10.67], "O57": [1.89, 7.54, 8.53], "O58": [3.61, 2.39, 2.49], "O59": [2.57, 3.73, 10.94], "O60": [8.31, -0.14, 4.65], "O61": [9.6, 10.22, 8.66], "O62": [3.36, 8.66, 0.29], "O63": [2.17, 3.65, 4.31], "O64": [8.97, 2.17, 2.0], "O65": [6.62, 1.28, 2.65], "O66": [8.96, 6.23, 9.4], "O67": [0.69, 4.64, 0.92], "O68": [8.75, 5.17, 3.04], "O69": [10.76, 0.79, 3.36], "O70": [9.62, 6.13, 0.47], "O71": [10.89, 8.16, 10.39], "O72": [1.35, 1.44, 1.63], "O73": [0.79, 2.49, 5.97], "O74": [1.96, 9.22, 5.37], "O75": [1.73, 5.15, 6.59], "O76": [4.94, 7.91, 8.85], "O77": [6.12, 5.7, 8.39], "O78": [7.99, 1.48, 6.75], "O79": [5.44, 9.36, 6.83], "O80": [8.77, 7.02, 5.28], "O81": [7.54, 7.78, 7.85], "O82": [10.33, 10.18, 1.06], "O83": [6.92, 9.84, 1.54], "O84": [10.72, 8.76, 4.64], "O85": [3.07, 1.92, 9.27], "O86": [7.95, 4.03, 8.35], "O87": [1.12, 0.15, 8.35], "O88": [0.06, 7.61, 2.02], "O89": [4.17, 0.23, 1.01], "Si90": [2.61, 0.43, 8.86], "Si91": [5.66, 4.38, 5.75], "Si92": [6.31, 4.06, 8.46], "Si93": [2.3, 2.42, 5.38], "Si94": [6.02, 4.16, 11.29], "Si95": [10.72, 0.36, 7.96], "Si96": [0.38, 0.22, 2.14], "Si97": [9.03, 0.92, 5.64], "Si98": [1.39, 4.95, 10.96], "Si99": [10.34, 7.39, 5.42], "Si100": [8.78, 5.3, 10.76], "Si101": [3.14, 4.48, 7.02], "Si102": [9.96, 2.28, 3.25], "Si103": [7.15, 10.2, -0.09], "Si104": [4.07, 10.05, -0.21], "Si105": [6.72, 8.21, 1.81], "Si106": [4.5, 8.25, 3.76], "Si107": [7.47, 1.9, 1.4], "Si108": [3.61, 3.38, 9.73], "Si109": [6.37, 1.56, 6.84], "Al110": [3.77, 10.14, 5.66]}}, "gap_in_hse06_ev": 4.3, "gap_in_r2scan_ev": 3.34, "levels": [{"charges": "0/−1", "above_valence_edge_in_hse06_ev": 1.21, "below_conduction_edge_in_hse06_ev": 3.09, "above_valence_edge_in_r2scan_ev": 0.64, "notes_on_hse06": ["Here a carrier lies mainly on the film's atoms beyond the defect's first neighbours at charge 0, in a trap that the film has anyway or that the defect made."]}], "states_in_hse06": [{"charge": "0", "unpaired_electrons": 1, "carriers": "some trapped elsewhere in the film", "lowest_of_the_charges_tried_at_fermi_levels": "below 1.21 eV", "formation_energy_in_r2scan_ev": 2.8, "bonds_of_the_added_Al": "O at 1.80, O at 1.80, N at 1.85, N at 1.86 Å", "atoms_with_most_spin": [{"atom": "N25", "spin": 0.83, "from_the_added_atom_angstrom": 6.3, "bonds": "Si at 1.75, Hf at 2.25, Hf at 2.27 Å"}], "other_minima": [{"uncorrected_energy_over_this_in_hse06_ev": 0.37, "unpaired_electrons": 1}], "unpaired_electrons_tried_in_either_method": [1], "starts": {"HSE06": 4, "r²SCAN": 10}, "largest_force_ev_per_angstrom": 0.043, "relaxed_positions_of_atoms_that_moved_over_0.15_angstrom": {"Hf2": [6.29, 10.71, 3.99], "Hf12": [9.46, 8.36, 8.95], "Hf13": [0.42, 10.72, 4.89], "Hf15": [5.09, 10.0, 8.32], "Hf18": [6.47, 7.44, 9.96], "N20": [3.1, 10.12, 9.7], "N23": [4.2, 10.1, 3.96], "N31": [5.69, 9.69, 10.44], "N34": [2.43, 0.94, 4.8], "O40": [4.27, 7.69, 5.36], "O45": [3.64, -0.12, 7.32], "O54": [5.85, 0.95, 5.59], "O61": [9.79, 10.2, 8.66], "O62": [3.5, 8.58, 0.13], "O65": [6.51, 1.17, 2.67], "O73": [0.74, 2.62, 6.08], "O78": [8.08, 1.61, 6.84], "O79": [5.84, 9.22, 6.7], "O81": [7.61, 7.78, 8.13], "O85": [3.22, 1.86, 9.13], "O87": [1.25, 0.21, 8.17], "O89": [4.17, 0.08, 0.94], "Si90": [2.75, 0.38, 8.67], "Si104": [4.15, 10.0, -0.38], "Si106": [4.43, 8.36, 3.89], "Al110": [3.24, 10.47, 5.49]}}, {"charge": "−1", "unpaired_electrons": 0, "lowest_of_the_charges_tried_at_fermi_levels": "above 1.21 eV", "formation_energy_in_r2scan_ev": 3.43, "correction_included_in_hse06_ev": 0.37, "bonds_of_the_added_Al": "O at 1.80, O at 1.81, N at 1.85, N at 1.86 Å", "unpaired_electrons_tried_in_either_method": [0], "starts": {"HSE06": 2, "r²SCAN": 8}, "largest_force_ev_per_angstrom": 0.019, "relaxed_positions_of_atoms_that_moved_over_0.15_angstrom": {"Hf2": [6.3, 10.68, 3.91], "Hf13": [0.44, 10.71, 4.9], "Hf15": [5.07, 10.0, 8.36], "N20": [3.06, 10.13, 9.72], "N23": [4.21, 10.08, 3.94], "N31": [5.65, 9.78, 10.46], "N34": [2.45, 0.94, 4.8], "O40": [4.33, 7.72, 5.4], "O45": [3.63, -0.13, 7.32], "O54": [5.84, 0.9, 5.56], "O61": [9.78, 10.16, 8.65], "O66": [9.12, 6.14, 9.43], "O79": [5.87, 9.22, 6.77], "O81": [7.62, 7.7, 8.09], "O85": [3.2, 1.85, 9.12], "O87": [1.23, 0.21, 8.15], "Si90": [2.73, 0.37, 8.66], "Si104": [4.11, 10.02, -0.36], "Si106": [4.44, 8.33, 3.9], "Al110": [3.26, 10.46, 5.49]}}]}